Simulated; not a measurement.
{"material": "amorphous In₅₅Ga₄₅ oxide", "nominal_atomic_percent": {"Ga": 18.0, "In": 22.0, "O": 60.0}, "how_its_cells_were_made": "The learned potential PET-MAD-S 1.6 cooled 6 melts of about 100 atoms (starting temperature 3200 to 3600 K) at 70 to 220 K/ps, with its pressure corrected to DFT's, to 45% of their starting temperature, and then to 300 K in a few ps. VASP, in r²SCAN+rVV10 without spin, then relaxed each glass's atoms and volume at 0 K. Springs kept the hot anions from pairing. So fast a quench leaves more disorder than a real glass has, and the composition may really crystallise or unmix.", "cell": "Number 2 of 6. One cell's values scatter about the glass's.", "atoms_in_the_cell": {"Ga": 18, "In": 22, "O": 60}, "structure": {"method": "A learned potential's quench, last relaxed in r²SCAN+rVV10 by our DFT code.", "cubic_cell_side_angstrom": 10.744, "positions_angstrom": {"Ga": [[6.11, 0.4, 8.9], [7.89, 5.56, 10.43], [2.18, 3.97, 6.17], [2.19, 7.43, 1.8], [4.49, 9.28, 3.93], [4.86, 5.59, 0.47], [3.79, 3.86, 3.14], [9.67, 5.8, 2.13], [2.87, 7.18, 9.59], [0.54, 3.64, 3.14], [7.92, 2.04, 4.81], [8.93, 10.73, 6.95], [7.31, 3.11, 7.56], [9.8, 0.51, 3.22], [6.67, 7.08, 2.65], [5.74, 2.85, 10.54], [1.22, 6.64, 7.19], [6.49, 8.28, 10.33]], "In": [[2.0, 4.23, 0.42], [0.87, 9.38, 8.43], [9.42, 9.0, 1.24], [8.28, 7.67, 7.45], [6.37, 0.3, 1.76], [2.54, 0.89, 3.05], [10.59, 3.41, 8.62], [9.11, 2.72, 0.97], [9.81, 4.46, 5.6], [3.58, 10.24, 0.12], [3.02, 1.9, 8.53], [0.85, 1.16, 5.76], [5.02, 9.17, 7.06], [7.47, 9.62, 4.59], [0.51, 0.76, 10.61], [6.84, 5.77, 5.46], [4.55, 4.78, 8.08], [3.0, 6.8, 4.89], [10.44, 6.82, 9.91], [10.06, 7.63, 4.39], [6.66, 3.83, 2.76], [4.8, 1.6, 5.69]], "O": [[2.02, 0.32, 1.18], [0.73, 0.21, 3.9], [5.84, 5.71, 3.64], [4.62, 0.53, 7.72], [6.31, 4.65, 10.23], [2.98, 5.71, 6.87], [0.8, 3.19, 4.97], [5.26, 9.23, 9.31], [8.91, 9.07, 5.99], [9.26, 9.37, 3.35], [6.17, 8.69, 3.28], [10.42, 7.58, 7.96], [9.4, 4.99, 9.51], [2.93, 1.02, 5.07], [10.49, 5.27, 3.77], [6.8, 1.88, 6.25], [3.79, 8.57, 5.55], [1.53, 5.9, 9.74], [3.06, 5.8, 1.31], [10.68, 0.12, 7.44], [9.81, 2.43, 2.96], [5.6, 10.35, 5.23], [7.56, 7.17, 9.33], [7.61, 0.75, 3.46], [0.38, 7.44, 2.19], [9.07, 3.2, 7.14], [9.66, 1.97, 9.89], [5.1, 2.75, 3.86], [3.83, 3.18, 6.85], [0.57, 4.9, 7.07], [7.35, 9.49, 0.69], [6.71, 2.2, 9.03], [8.82, 6.3, 5.91], [2.35, 8.01, 8.04], [9.73, 0.37, 1.34], [5.22, 0.82, 10.63], [1.39, 2.46, 7.33], [2.91, 4.8, 4.43], [3.29, 7.95, 3.14], [6.4, 7.66, 6.44], [10.69, 9.07, 10.29], [4.87, 4.04, 1.57], [0.1, 4.38, 1.36], [1.45, 2.71, 9.96], [2.19, 0.08, 9.28], [2.83, 8.32, 0.28], [2.25, 3.01, 2.42], [4.44, 6.31, 9.51], [7.88, 3.86, 4.53], [1.04, 7.35, 5.47], [6.02, 6.99, 0.93], [6.97, 2.28, 1.22], [6.42, 4.7, 7.2], [4.08, 3.37, 9.69], [7.53, 10.24, 8.03], [9.04, 6.92, 0.67], [8.19, 4.64, 1.49], [4.39, 10.56, 2.49], [8.4, 6.84, 3.22], [9.31, 0.99, 5.39]]}}, "density": {"method": "The volume that VASP's r²SCAN+rVV10 gave after the learned potential's quench.", "known_error": "It was 4% from the measured density (root mean square) in 45 oxide glasses and dense films.", "g_per_cm3": 6.35}, "thermal_conductivity": {"method": "Calculated by the harmonic theory of Allen and Feldman, in r²SCAN+rVV10 without spin, by our plane-wave PAW DFT code. That relaxed the cell's atoms again at its volume, to 0.003 eV/Å, and found its force constants by perturbation theory, at 500 eV and Γ. They were interpolated to 4×4×4 wavevectors, with the long-ranged forces of the Born charges. A mode's diffusivity sums its couplings to the others by the heat flux, and we gave that sum's delta function a Gaussian's standard deviation of 1 meV, which is four spacings of the lower half of the modes. The modes have Bose–Einstein statistics, and the structure is frozen at every temperature. Anharmonicity, the long free paths of sound waves, any electrons' heat and a film's interfaces are left out.", "known_error": "It usually reads low, and it failed its check on films. For about 55 bulk oxide glasses at room temperature, it gave a median 0.8 of the measured value, and 0.65 to 1.1 for eight in ten. About a quarter of those were measured as diffusivities, which we multiplied by our own heat capacities. For 19 oxide and nitride films the median was 0.8 too, but that range was 0.5 to 1.6, and it predicted the changes between one laboratory's films no better than assuming none. In–Zn and In–Ga–Zn oxides read 0.45 to 0.75, and no oxide of Hf or Zr could be checked. Other temperatures are nearly unchecked, and the cold values can be much lower still, as Si₃N₄'s was at 100 K.", "at_300_k_w_per_m_k": 0.821, "along_x_y_and_z_at_300_k_w_per_m_k": [0.817, 0.802, 0.842], "by_temperature_w_per_m_k": {"100 K": 0.44, "150 K": 0.591, "200 K": 0.697, "250 K": 0.77, "300 K": 0.821, "400 K": 0.882, "500 K": 0.916, "600 K": 0.935}}, "dielectric_response": {"method": "Perturbation theory in r²SCAN+rVV10 by our DFT code, on a shifted 2×2×2 mesh, with the ions' part from the harmonic modes at Γ. One soft mode can dominate that part in a cell.", "known_error": "These weren't themselves checked against measurements. In 356 oxide cells both constants were a median 2% above those of a method in VASP, whose static constant erred by about 25% against measured oxides. That one was 1.6 to 1.8 times too high for five of nine films with much La or Zr, and only 0.4 to 0.6 of the four highest measured constants, those of Nb₂O₅, SrTa₂O₆, LaLuO₃ and a bismuth borate.", "electronic_dielectric_constant": 4.18, "static_dielectric_constant": 15.5, "mean_born_charges_e": {"Ga": 3.01, "In": 3.28, "O": -2.1}}, "notes_on_the_results": {"remarks": ["1 of the 6 melts showed Bragg peaks at first, and ended amorphous only when cooled again, faster."]}, "run_times": ["r²SCAN+rVV10 relaxation, perturbation theory with a field and Allen–Feldman sums in our DFT code (100 atoms): 623 s on 16 vCPUs (AMD EPYC)."]}